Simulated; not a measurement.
{"formula": "SrHI3O9", "space_group": "P2_1/c", "property": "relaxed structure and ground state", "method": {"name": "rev-vdW-DF2", "program": "VASP 6.6.1", "in_general": "The crystal is relaxed with density functional theory in VASP, a plane-wave PAW code, using rev-vdW-DF2, a nonlocal van der Waals functional, with spin. DFT starts from a learned potential's guess (PET-MAD or PET-OMat) where that lies near the starting structure, and from the starting structure too where the guess goes far. A few collinear magnetic orders are tried wherever a moment survives, and the relaxation keeps the starting symmetry unless such an order lowers it. All this is at 0 K, for perfectly ordered crystals, without zero-point energy, spin–orbit coupling or a Hubbard U. VASP gives the energies, forces and stresses, and our own optimiser moves the atoms and the cell, with the stress corrected for the finite cutoff."}, "values": {"volume_Å3_per_atom": 14.7, "density_g_per_cm3": 4.95, "formation_energy_eV_per_atom": -0.969, "band_gap_eV": 3.03, "least_direct_gap_eV": 3.03, "magnetic_order": "none"}, "structure": {"cell": {"a": 7.05, "b": 15.953, "c": 7.329, "beta": 93.35}, "sites": [["Sr", "4e", 0.2419, 0.0426, 0.3806], ["H", "4e", 0.0477, 0.6301, 0.8073], ["I", "4e", 0.1492, 0.2299, 0.0341], ["I", "4e", 0.267, 0.5264, 0.3833], ["I", "4e", 0.3816, 0.6871, 0.8577], ["O", "4e", 0.1145, 0.5167, 0.1742], ["O", "4e", 0.1376, 0.1846, 0.2678], ["O", "4e", 0.1578, 0.162, 0.6237], ["O", "4e", 0.1723, 0.0568, 0.0227], ["O", "4e", 0.174, 0.6114, 0.7598], ["O", "4e", 0.217, 0.7424, 0.4644], ["O", "4e", 0.4125, 0.2182, 0.0169], ["O", "4e", 0.4429, 0.6151, 0.0443], ["O", "4e", 0.4806, 0.0258, 0.8042]], "relaxed_in": "rev-vdW-DF2", "starting_structure": "a calculated one from the Open Quantum Materials Database", "before_relaxation": {"space_group": "P2_1/c", "cell": {"a": 6.987, "b": 15.782, "c": 7.273, "beta": 93.35}, "sites": [["Sr", "4e", 0.2431, 0.0421, 0.3818], ["H", "4e", 0.044, 0.6308, 0.8079], ["I", "4e", 0.1469, 0.2299, 0.0326], ["I", "4e", 0.2676, 0.5269, 0.3857], ["I", "4e", 0.3812, 0.6879, 0.8569], ["O", "4e", 0.1152, 0.5178, 0.1747], ["O", "4e", 0.1366, 0.1853, 0.27], ["O", "4e", 0.1562, 0.1611, 0.6247], ["O", "4e", 0.1704, 0.0576, 0.0233], ["O", "4e", 0.1725, 0.6124, 0.7589], ["O", "4e", 0.215, 0.7399, 0.4627], ["O", "4e", 0.4126, 0.218, 0.0163], ["O", "4e", 0.4408, 0.6156, 0.046], ["O", "4e", 0.4823, 0.0265, 0.8063]]}}, "notes_on_the_results": {"notes": ["Relaxed SrHI₃O₉: space group P2_1/c, 56 atoms in the primitive cell, 14.70 Å³ per atom, 4.95 g/cm³", "Neighbours: Sr has 9 O (8 at 2.51 to 2.70 and 1 at 3.10 Å) [1 more O at 3.45 Å]. H has 1 O at 1.02 Å, and faces 1 O at 1.64 Å (O–H···O 178°). I1 and I3 have 4 O (3 at 1.82 to 2.00 and 1 at 2.25 to 2.38 Å). I2 has 3 O (1 at 1.82, 1 at 1.83 and 1 at 1.84 Å) [IO₃ trigonal pyramid]. O1 has 1 I at 1.83 Å and 2 Sr at 2.56 Å. O2 has 2 I at 1.86 and 2.38 Å and 1 Sr at 2.51 Å. O3 has 1 H at 1.64 Å on another atom, 1 I at 1.85 Å and 1 Sr at 2.70 Å. O4 and O9 have 1 I at 1.82 to 1.84 Å and 1 Sr at 2.65 to 2.68 Å. O5 has 1 H at 1.02 Å, 1 I at 2.00 Å and 1 Sr at 2.65 Å. O6 has 1 I at 1.83 Å. O7 has 2 I at 1.88 and 2.25 Å (121° apart). O8 has 1 I at 1.82 Å and 2 Sr at 2.54 and 3.10 Å.", "Formation energy: −0.969 eV per atom, from fcc Sr (space group Fm-3m), H₂ molecules, solid I₂ (space group Cmce) and O₂ molecules.", "Magnetism: no moments survive from a start with parallel spins.", "Band gap (rev-vdW-DF2): 3.03 eV, direct, at the zone-boundary point k = (0.5, 0, 0). Here k is in the reciprocal axes of the conventional cell."]}, "run_times": {"this_calculation": ["The learned potential PET-MAD, first guess at the structure, which DFT may not use (56 atoms): 27 s on 4 vCPUs (AMD EPYC).", "VASP, rev-vdW-DF2 single point, 2 runs (56 atoms): 7.9 min (8 k-points, spin-polarised, light settings) and 11 min (24 k-points) on 32 vCPUs (AMD EPYC).", "The learned potential PET-OMat, finite-difference Hessian to precondition DFT's relaxation (56 atoms): 18 s on 4 vCPUs (Intel Xeon).", "VASP, rev-vdW-DF2 relaxation (56 atoms, 8 k-points, 5 steps): 19 min on 32 vCPUs (AMD EPYC).", "VASP, rev-vdW-DF2 single point with band energies (56 atoms, 16 k-points, bands at 61 k-points): 25 min on 32 vCPUs (AMD EPYC).", "Together these used 34 vCPU-hours."]}}